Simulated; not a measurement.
{"formula": "LaY2Al", "space_group": "P4/mmm", "property": "relaxed structure and formation energy", "method": {"name": "r²SCAN", "program": "dft", "known_error": "On alloys and other crystals with few anions or none in our tests, it missed measured formation enthalpies by 0.05 eV per atom and volumes by 1.5% on average. Its competing phases and elements may have used any of our builds. Put on one zero, their energies agreed within 0.13 meV per atom in nine of ten, but about one magnetic run in fifty ended in another state."}, "notes": ["A learned potential took the relaxation's first steps, and DFT finished it. No distortion of lower symmetry was looked for, except any that an order of spins or orbitals brings, so the crystal may be unstable against one.", "The hull is built from a list of measured and predicted phases of these elements, in the same method. Most of those were relaxed by a learned potential and then loosely by DFT, which in a few left the potential's cell as it was.", "In our tests the cohesive energies of 22 transition metals missed by 0.4 eV per atom on average, and a compound carries its elements' errors in proportion.", "The states at the Fermi level are averaged over about 0.1 eV.", "The formation energy is relative to double hcp La, hcp Y (ferromagnetic in r²SCAN, unlike the real metal; the moments lower that metal by about 40 meV per Y atom) and fcc Al.", "Our list of phases has no other structure of this formula, so none was compared.", "r²SCAN can give a metal moments that are too large, or that the real one lacks, and can choose the wrong order."], "values": {"formation_energy_eV_per_atom": -0.219, "energy_above_hull_meV_per_atom": 35, "cohesive_energy_eV_per_atom": 4.16, "band_gap_eV": 0.0, "states_at_fermi_level_per_eV_per_atom": 0.64, "unenhanced_sommerfeld_coefficient_mJ_per_K2_per_mol_of_atoms": 1.51, "density_g_per_cm3": 4.85, "volume_Å3_per_atom": 29.4, "magnetic_order": "antiferromagnetic", "kind_of_order_is_decided_in_this_method": true, "net_moment_μB_per_formula_unit": 0.0, "dimensions_of_bonding": 3, "is_polar": false, "nearest_neighbours_Å": {"Y–Al": 3.16, "La–La": 3.65}, "neighbours": {"La": "4 La at 3.65 Å and 8 Y at 3.66 Å [cuboctahedron]", "Y": "4 Al at 3.16 Å, 5 Y (1 at 3.64 and 4 at 3.65 Å) and 4 La at 3.66 Å", "Al": "8 Y at 3.16 Å [cube]"}, "shortest_distances_of_other_pairs_Å": {"Al–Al": 3.65}, "lowest_mixture_of_other_formulas": [{"formula": "Y2Al", "space_group": "Pnma", "share_of_atoms": 0.5, "formation_energy_eV_per_atom": -0.336, "structure_is_from": "the Materials Project"}, {"formula": "La3Al", "space_group": "P6_3/mmc", "share_of_atoms": 0.333, "formation_energy_eV_per_atom": -0.259, "structure_is_from": "the Materials Project"}, {"formula": "Y", "share_of_atoms": 0.167}], "energy_above_that_mixture_meV_per_atom": 35}, "structure": {"cell": {"a": 3.647, "c": 8.841}, "sites": [["La", "1a", 0, 0, 0], ["Y", "2h", 0.5, 0.5, 0.2943], ["Al", "1b", 0, 0, 0.5]], "relaxed_in": "r²SCAN", "before_relaxation": {"source": "a calculated one from the Alexandria database", "space_group": "P4/mmm", "cell": {"a": 3.564, "c": 9.199}, "sites": [["La", "1a", 0, 0, 0], ["Y", "2h", 0.5, 0.5, 0.2954], ["Al", "1b", 0, 0, 0.5]]}}, "notes_on_the_results": {"notes": ["The relaxed crystal is itself among the listed phases, one from Alexandria."]}, "run_times": {"relaxation_and_ground_state": ["The learned potential PET-MAD, first guess at the structure, which DFT may not use (4 atoms): 13 s on 4 vCPUs (AMD EPYC).", "r²SCAN single point, 26 runs: from 7 s (4 atoms, 384 k-points, light settings) to 36 s (8 atoms, 256 k-points, spin-polarised, light settings) on 4 vCPUs (AMD EPYC), summing to 6.6 min.", "r²SCAN single point (8 atoms, 900 k-points, spin-polarised): 19 s on 16 vCPUs (AMD EPYC).", "r²SCAN relaxation (4 atoms, 300 k-points, 5 steps): 11 s on 4 vCPUs (AMD EPYC).", "r²SCAN relaxation, 3 runs: from 12 s (4 atoms, 1,690 k-points, 4 steps) to 19 s (8 atoms, 162 k-points, spin-polarised, 6 steps) on 16 vCPUs (AMD EPYC), summing to 43 s.", "r²SCAN single point with band energies (8 atoms, 900 k-points, bands at 124 k-points, spin-polarised): 28 s on 16 vCPUs (AMD EPYC).", "Together these used 52 vCPU-minutes."]}}